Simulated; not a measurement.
{"formula": "Ba2Sr2Ca", "space_group": "Immm", "property": "plasma frequency and Fermi velocity", "method": {"name": "r²SCAN", "program": "The DFT code and BoltzTraP2 26.3.1", "known_error": "In our tests on 28 metals, its plasma frequencies missed the measured ones by 13% in the median and were mostly too high, most of all in the magnets Fe and FeSn, at 1.7 and 2.6 times the measured."}, "notes": ["BoltzTraP2 interpolated the bands from 2645 irreducible k-points. The sums over the Fermi surface are at 300 K, without spin–orbit coupling. The plasma frequency is Drude's, unscreened. All electrons are taken to have one mean free path λ, which isn't calculated. Correlations that make electrons heavier are left out.", "These are the figures of the magnetic order that is given, and can change much with that order."], "caution": "The crystal's structure or ground state is in some doubt; see the notes after the results.", "structure": {"cell": {"a": 4.125, "b": 6.832, "c": 20.157}, "sites": [["Ba", "4i", 0, 0, 0.2037], ["Sr", "4j", 0.5, 0, 0.4045], ["Ca", "2b", 0, 0.5, 0.5]], "relaxed_in": "r²SCAN", "starting_structure": "a calculated one from the Alexandria database"}, "values": {"plasma_frequency_eV": 1.28, "rms_fermi_velocity_1e5_m_per_s": 3.03, "resistivity_times_mean_free_path_1e-16_ohm_m2": 99.0, "lowest_plasma_frequency_eV": 1.03, "highest_plasma_frequency_eV": 1.44, "resistivity_times_mean_free_path_along_best_axis_1e-16_ohm_m2": 80.5, "resistivity_times_mean_free_path_along_worst_axis_1e-16_ohm_m2": 139}, "ground_state": {"method": "r²SCAN", "program": "dft", "energy_above_hull_meV_per_atom": 49, "magnetic_order": "ferrimagnetic", "kind_of_order_is_decided_in_this_method": false}, "notes_on_the_results": {"notes": ["The plasma frequency is 1.44 eV along b, 1.34 along a and 1.03 along c, with a root mean square of 1.28.", "The resistivity times λ is 80.5 × 10⁻¹⁶ Ω m² along b, 93.6 along a and 139 along c, with a harmonic mean of 99.0.", "The mean plasma frequency is 0.74 eV for the spin of the positive moments and 1.05 eV for the spin of the negative moments, which add in squares. In these sums the two spins have 0.12 and 0.27 states per eV and atom, with root-mean-square velocities of 3.11 and 2.99 × 10⁵ m/s. With one relaxation time, the current's spin polarisation is 34%, in favour of the spin of the negative moments.", "The remaining notes are on the crystal's structure and ground state.", "DFT often gives a metal weak moments that the real one lacks, so this one's may not be real."]}, "run_times": {"this_property": ["r²SCAN single point with band energies, 10 runs (5 atoms, 320 k-points, spin-polarised): from 14 s (bands at 59 k-points) to 78 s (bands at 1,322 k-points) on 16 vCPUs, summing to 6.2 min.", "BoltzTraP2, band interpolation and Boltzmann transport, 5 runs (5 atoms): from 3 s (14 bands, 59 irreducible k-points) to 44 s (14 bands, 2,645 irreducible k-points) on 4 vCPUs (AMD EPYC), summing to 60 s.", "Together these used 1.7 vCPU-hours."]}}